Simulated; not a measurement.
{"formula": "MgNiPt2", "space_group": "P4/mmm", "property": "magnetic ground state among collinear orders", "method": {"name": "r²SCAN", "program": "dft", "known_error": "On metals of V to Ni other than oxides and halides in our tests, it told rightly whether a magnet has a net moment or is an antiferromagnet in 82 of 96, made strong magnets' net moments 14% too large on average, and gave moments to 13 of 22 that have no magnetic order. Its competing phases and elements may have used any of our builds. Put on one zero, their energies agreed within 0.13 meV per atom in nine of ten, but about one magnetic run in fifty ended in another state."}, "notes": ["The moments are spins alone, and a site's is that within a sphere whose radius is about 0.4 of its atom's shortest bond.", "The values with spin–orbit coupling rest on a further run, with no atom moved and the spins started along c. All the others leave it out.", "Moments that are too large can reverse the polarisation's sign, as they do in iron.", "In our tests r²SCAN made most magnetic metals' net moments too large, a few by over half. A weak moment can be several times too large, and even a large one may not be real."], "caution": "Some of these results are doubtful; see the notes after them.", "structure": {"cell": {"a": 3.938, "c": 3.644}, "sites": [["Mg", "1a", 0, 0, 0], ["Ni", "1c", 0.5, 0.5, 0], ["Pt", "2e", 0, 0.5, 0.5]], "relaxed_in": "r²SCAN", "starting_structure": "a calculated one from the Alexandria database"}, "values": {"magnetic_order": "ferromagnetic", "kind_of_order_is_decided_in_this_method": true, "net_moment_μB_per_formula_unit": 1.21, "magnetisation_T": 0.25, "site_moments_μB": {"Ni": 0.9, "Pt": 0.2}, "spin_polarisation_at_fermi_level_percent": -46, "with_spin_orbit": {"sizes_of_spin_moments_μB": {"Ni": 0.88, "Pt": 0.19}, "net_spin_moment_μB_per_formula_unit": 1.16}, "without_it_on_the_same_k_points": {"sizes_of_spin_moments_μB": {"Ni": 0.9, "Pt": 0.2}, "net_spin_moment_μB_per_formula_unit": 1.2}, "list_of_orders": [{"order": "parallel spins", "energy_meV_per_magnetic_atom": 0}, {"order": "spins opposed in half of the Ni–Ni pairs at 3.65 Å and none at 3.94 Å", "energy_meV_per_magnetic_atom": 11.8}, {"order": "spins opposed in all of the Ni–Ni pairs at 3.65 Å and none at 3.94 Å", "energy_meV_per_magnetic_atom": 36}, {"order": "spins opposed in none of the Ni–Ni pairs at 3.65 Å and all at 3.94 Å", "energy_meV_per_magnetic_atom": 48}]}, "ground_state": {"method": "r²SCAN", "program": "dft", "energy_above_hull_meV_per_atom": 19}, "notes_on_the_results": {"notes": ["By their coarse meshes of k-points, the list's energies can be several meV off.", "The polarisation is averaged over about 0.1 eV, and is negative since it favours the minority spin.", "This is the lowest state found from eight collinear starts. The list's distances and energies, per Ni, are from rougher runs with fewer k-points, on the structure relaxed from parallel spins. With the two compared states relaxed and with the full k-points, the best other state of short period (spins opposed in all of the pairs at 3.65 Å and none at 3.94 Å) lies 35 meV per Ni higher. An order that turns over less often, as with two layers up and two down, or unevenly, as with one spin in four, lies closer to parallel spins, at +12.3 meV per Ni with the full k-points, but isn't counted as the best other state. The list leaves out further states, from +51 up."]}}